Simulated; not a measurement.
{"formula": "BiPdIn2S6", "space_group": "P2_1/m", "property": "band gap", "method": {"name": "HSE06, without phonons or spin–orbit coupling, but for the values that name the coupling", "program": "dft", "known_error": "In our tests HSE06 closed several narrow gaps, of up to 0.3 eV, and an optical one of 0.75 eV. A zero can also be false where the real crystal has a lower symmetry."}, "notes": ["The calculation keeps the crystal's symmetry, so it could miss a gap that needs orbitals or charges to order, or atoms to pair."], "values": {"band_gap_eV": 0.0, "band_gap_with_spin_orbit_eV": 0.0}, "structure": {"cell": {"a": 11.337, "b": 3.844, "c": 12.471, "beta": 114.61}, "sites": [["Bi", "2e", 0.1018, 0.25, 0.3951], ["Pd", "2e", 0.5684, 0.25, 0.8912], ["In", "2e", 0.2208, 0.25, 0.7668], ["In", "2e", 0.4675, 0.25, 0.366], ["S", "2e", 0.3341, 0.25, 0.1349], ["S", "2e", 0.4177, 0.25, 0.6978], ["S", "2e", 0.6529, 0.25, 0.579], ["S", "2e", 0.6596, 0.25, 0.0962], ["S", "2e", 0.8713, 0.25, 0.4003], ["S", "2e", 0.9938, 0.25, 0.7676]], "relaxed_in": "r²SCAN+rVV10", "starting_structure": "a calculated one from the Open Quantum Materials Database"}, "ground_state": {"method": "r²SCAN+rVV10", "program": "dft", "energy_above_hull_meV_per_atom": 122, "band_gap_eV": 0.0, "band_gap_with_spin_orbit_eV": 0.0, "magnetic_order": "none"}, "notes_on_the_results": {"notes": ["When HSE06 is made self-consistent with spin–orbit coupling, there is still no gap."]}, "run_times": {"this_property": ["HSE06 single point with band energies (20 atoms, 48 k-points, bands at 8 k-points): 51 s on 32 vCPUs (Intel Xeon).", "HSE06 single point (20 atoms, 48 k-points): 23 s on 32 vCPUs (AMD EPYC).", "r²SCAN+SOC single point with band energies (20 atoms, 60 k-points, with a search for the band edges over many further k-points): 40 s on 16 vCPUs (Intel Xeon).", "HSE06+SOC single point with band energies (20 atoms, 48 k-points, bands at 2 k-points): 12 min on 16 vCPUs (Intel Xeon).", "r²SCAN single point (20 atoms, 18 k-points): 15 s on 4 vCPUs (Intel Xeon).", "r²SCAN single point (20 atoms, 192 k-points): 15 s on 16 vCPUs (AMD EPYC).", "r²SCAN single point with band energies (20 atoms, 90 k-points, bands at 162 k-points): 38 s on 16 vCPUs (Intel Xeon).", "Together these used 4.4 vCPU-hours."]}}